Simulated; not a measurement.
{"formula": "WMo2Se2S4", "space_group": "P3m1", "property": "Pockels effect", "method": {"name": "r²SCAN perturbation theory for χ⁽²⁾, the Raman tensors and the Born charges, and r²SCAN+rVV10 finite displacements for the vibrations at Γ, in a clamped cell at 0 K and at low optical frequency", "program": "The DFT code, with our own scripts for combining those by Veithen, Gonze and Ghosez's formula", "known_error": "In our tests on three crystals whose gaps in r²SCAN are under 1.5 eV, CdSe's r was 0.9 times the measured one, GaAs's 1.4 times, and CuCl's had the wrong sign."}, "notes": ["r is in Voigt's notation, with x along a and z along c. Symmetry gives the entries that aren't listed, and all change sign in the inverted crystal.", "Each largest value is over all polarisations of the light and directions of the field. The field's sense, which isn't given, is the one that makes r positive, and its parts' signs follow that.", "A field E changes the refractive index n by −n³rE/2.", "The values leave out spin–orbit coupling."], "caution": "Some of these results are doubtful; see the notes after them.", "values": {"largest_r_pm_per_V": 0.34, "largest_n3r_pm_per_V": 16.3, "largest_n3r_over_the_permittivity_along_the_field_pm_per_V": 1.39, "of_the_largest_r": {"light_polarised": "at θ = 68° from z and φ = 30° from x", "field": "at θ = 79° from z and φ = 30° from x", "electrons_part_pm_per_V": 0.33, "ions_part_pm_per_V": 0.01, "clamped_permittivity_along_the_field": 14.2, "vibrations_that_give_most": [{"frequency_cm-1": 377, "part_pm_per_V": 0.03, "kinetic_energy": "60% on S and 40% on Mo"}, {"frequency_cm-1": 294, "part_pm_per_V": -0.03, "kinetic_energy": "62% on Mo and 38% on Se"}, {"frequency_cm-1": 349, "part_pm_per_V": 0.01, "kinetic_energy": "74% on S and 26% on W"}]}, "of_the_largest_n3r": {"light_polarised": "at θ = 83° from z and φ = 30° from x", "field": "at θ = 80° from z and φ = 30° from x", "refractive_index": 3.739, "r_pm_per_V": 0.31, "electrons_part_pm_per_V": 0.3, "ions_part_pm_per_V": 0.01, "vibrations_that_give_most": [{"frequency_cm-1": 294, "part_pm_per_V": -0.04, "kinetic_energy": "62% on Mo and 38% on Se"}, {"frequency_cm-1": 377, "part_pm_per_V": 0.04, "kinetic_energy": "60% on S and 40% on Mo"}]}, "of_the_largest_n3r_over_the_permittivity": {"light_polarised": "at θ = 84° from z and φ = 30° from x", "field": "at θ = 34° from z and φ = 30° from x", "refractive_index": 3.742, "r_pm_per_V": 0.21, "electrons_part_pm_per_V": 0.2, "ions_part_pm_per_V": 0.01, "clamped_permittivity_along_the_field": 8.08, "vibrations_that_give_most": [{"frequency_cm-1": 294, "part_pm_per_V": -0.02, "kinetic_energy": "62% on Mo and 38% on Se"}, {"frequency_cm-1": 377, "part_pm_per_V": 0.02, "kinetic_energy": "60% on S and 40% on Mo"}]}, "r_pm_per_V": {"r22": 0.28, "r33": -0.15, "r51": -0.13, "r13": -0.05}, "electrons_parts_pm_per_V": {"r22": 0.27, "r33": -0.16, "r51": -0.13, "r13": -0.05}, "ions_parts_pm_per_V": {"r22": 0.01, "r33": 0.01, "r51": 0.0, "r13": 0.0}, "refractive_indices_for_light_polarised": {"across c": 3.782, "along c": 2.284}}, "structure": {"cell": {"a": 3.212, "c": 19.619}, "sites": [["W", "1a", 0, 0, 0], ["Mo", "1a", 0, 0, 0.3461], ["Mo", "1b", "1/3", "2/3", 0.6725], ["Se", "1a", 0, 0, 0.5864], ["Se", "1a", 0, 0, 0.7587], ["S", "1b", "1/3", "2/3", 0.0789], ["S", "1b", "1/3", "2/3", 0.2674], ["S", "1b", "1/3", "2/3", 0.4248], ["S", "1b", "1/3", "2/3", 0.921]], "relaxed_in": "r²SCAN+rVV10", "starting_structure": "a calculated one from the Alexandria database"}, "ground_state": {"method": "r²SCAN+rVV10", "program": "dft", "energy_above_hull_meV_per_atom": 20, "magnetic_order": "none"}, "notes_on_the_results": {"notes": ["The electrons' response keeps r²SCAN's own gap, which is about 1.1 eV on its k-mesh, though a mesh can miss the band edges. The cell is clamped, as above its acoustic resonances, so the part that a piezoelectric strain adds is left out.", "With the force constants stiffer by an assumed error of 0.06 eV/Å², the largest r would be about 0.34 pm/V. With them as much softer, it could change far more.", "The remaining notes are on the crystal's structure and ground state.", "In a separate calculation of its elastic constants at 0 K, a strain lowered the structure's energy, so it came out mechanically unstable. These values are for it undistorted.", "At its size, the gap in r²SCAN+rVV10 is typically 20 to 40% too narrow, by our tests, and can be under half the real one."]}, "run_times": {"this_property": ["r²SCAN DFPT Raman tensors and χ⁽²⁾ with their ground state (9 atoms, 98 k-points, 507-point k-mesh for the density and further k-points of its own for the field's response): 3.4 min on 16 vCPUs (Intel Xeon).", "r²SCAN+rVV10 finite-difference Γ-point phonons with their ground state (9 atoms, 200 k-points): 2.8 min on 16 vCPUs (Intel Xeon).", "r²SCAN DFPT permittivity and Born charges with their ground state (9 atoms, 200 k-points, further k-points of its own for the field's response): 27 s on 16 vCPUs (AMD EPYC).", "Together these used 1.8 vCPU-hours."]}}